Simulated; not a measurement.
{"material": "monolayer HfS₂ on NiTe₂", "family": "contacts to monolayer semiconductors", "design": {"channel": "HfS2", "contact": "NiTe2", "face": null}, "system": "monolayer HfS₂ on NiTe₂", "channel": "HfS₂", "contact": "NiTe₂", "contact_structure": "1T", "contact_face": "(0001)", "method": "One unstrained sheet on a slab of the contact, relaxed in r²SCAN+rVV10 by our DFT code, with 0.1 eV of Gaussian smearing, from a structure that the learned potential PET-MAD had chosen and relaxed. The free sheet's HSE06 band edges, with spin–orbit shifts from r²SCAN in VASP, are placed by the electrostatic potential at the sheet's innermost atoms. The values are the cells' weighted mean.", "check_against_measurements": {"summary": "Against published spectra of 18 monolayers on clean conductors (such as those of Bruix et al.), hole barriers were 0.20 eV off (root mean square, and 0.64 at worst), and the change from one channel to another 0.13 eV off, while three monolayer transistors' electron barriers (Xing et al. and Liu et al.) were 0.16 to 0.63 eV under the calculated ones. The change from one contact to another is much less sure: in those spectra it was 0.23 eV off, no better than predicting no change (0.20), and in devices, mostly of thicker flakes that were calculated as one sheet, it was 0.34 eV off against 0.42, a gain that rests on one laboratory's series, with only 5 of 14 large calculated changes measured at half their size or more. One more measured contact gave no result, as its relaxation didn't settle. A later comparison, with one spectrum each of MoSSe, WSSe, PtTe₂, phosphorene, arsenene and PbI₂ (such as that of Sakano et al.), was worse: their hole barriers were 0.38 eV off (0.73 for phosphorene), and a change of channel 0.41 eV, against 0.73 for predicting none. Beyond those, only the dichalcogenides of Mo and W, PtSe₂, InSe and GaSe were compared. The other properties, the metallic compounds and most of the other contacts weren't.", "properties": {"electron barrier": {"bar": "missed, with an error of 0.23 eV in a change of contact in spectra, against 0.20 for predicting no change, though it met the bar in devices and, over all the spectra, for a change of channel", "least_change_taken_as_resolved": "0.45 eV"}, "hole barrier": {"bar": "missed, with an error of 0.23 eV in a change of contact in spectra, against 0.20 for predicting no change, though it met the bar in devices and, over all the spectra, for a change of channel", "least_change_taken_as_resolved": "0.45 eV"}}, "failed": {"a barrier's change between two contacts, against spectra": "an error in a change of 0.23 eV, against a bar of 0.40 and 0.20 for predicting no change, though it beat that against devices"}}, "limits": "This is an ideal, clean and static contact to an undoped sheet, unlike a metal that is evaporated straight onto one. The free sheet's edges are moved rigidly, which leaves out the contact's screening of the gap and the mixing of their states. Barriers read from transistors can be far lower. Only pure Fe, Co and Ni have spin, and no charge density wave is looked for, though a contact's free top layer can relax into one. The sheet can shift one thin slab's work function by up to about 0.3 eV.", "definitions": "The electron barrier is the sheet's conduction edge less the Fermi level, and the hole barrier the Fermi level less its valence edge. The spacing is between the two facing planes of atoms. The work of separation parts the two without letting either relax.", "free_sheet": {"structure": "1T", "lattice_A": [3.633, 3.633], "ionisation_energy_eV": 6.946, "electron_affinity_eV": 4.893}, "values": {"electron_barrier_eV": 0.288, "hole_barrier_eV": 1.765, "work_function_of_slab_underside_eV": 4.646, "vacuum_level_change_on_adding_sheet_eV": 0.515, "rigid_work_of_separation_J_per_m2": 0.277, "spacing_between_outer_planes_A": 3.377}, "cells": [{"contact_thickness": "2 layers", "contact_strains": [-0.0179, -0.0179], "area_A2": 148.61, "weight": 0.612, "values": {"electron_barrier_eV": 0.286, "hole_barrier_eV": 1.767, "work_function_of_slab_underside_eV": 4.641, "vacuum_level_change_on_adding_sheet_eV": 0.518, "rigid_work_of_separation_J_per_m2": 0.279, "spacing_between_outer_planes_A": 3.401}, "largest_force_eV_per_A": 0.005, "structure_from_learned_potential": {"cell_A": [[-3.633, 12.586, 0.0], [-9.083, -9.439, 0.0], [0.0, 0.0, 28.553]], "symbols": ["Hf", "S", "S", "Hf", "S", "S", "Hf", "S", "S", "Hf", "S", "S", "Hf", "S", "S", "Hf", "S", "S", "Hf", "S", "S", "Hf", "S", "S", "Hf", "S", "S", "Hf", "S", "S", "Hf", "S", "S", "Hf", "S", "S", "Hf", "S", "S", "Te", "Te", "Te", "Te", "Te", "Te", "Te", "Te", "Te", "Te", "Te", "Te", "Ni", "Ni", "Ni", "Ni", "Ni", "Ni", "Ni", "Ni", "Ni", "Ni", "Ni", "Ni", "Te", "Te", "Te", "Te", "Te", "Te", "Te", "Te", "Te", "Te", "Te", "Te", "Te", "Te", "Te", "Te", "Te", "Te", "Te", "Te", "Te", "Te", "Te", "Te", "Ni", "Ni", "Ni", "Ni", "Ni", "Ni", "Ni", "Ni", "Ni", "Ni", "Ni", "Ni", "Te", "Te", "Te", "Te", "Te", "Te", "Te", "Te", "Te", "Te", "Te", "Te"], "positions_A": [[-15.35, -0.528, 20.076], [-15.35, 1.564, 21.513], [-13.512, 0.529, 18.662], [-17.163, 2.611, 20.084], [-17.154, 4.707, 21.514], [-15.34, 3.66, 18.635], [-18.974, 5.753, 20.098], [-18.983, 7.863, 21.51], [-17.169, 6.805, 18.635], [-13.528, 2.62, 20.1], [-13.53, 4.724, 21.514], [-11.694, 3.656, 18.659], [-15.347, 5.759, 20.076], [-15.359, 7.852, 21.518], [-13.534, 6.818, 18.637], [-17.166, 8.907, 20.086], [-17.186, 11.002, 21.525], [-15.351, 9.975, 18.668], [-11.713, 5.76, 20.083], [-11.707, 7.854, 21.513], [-9.898, 6.802, 18.619], [-13.539, 8.904, 20.108], [-13.534, 10.994, 21.553], [-11.737, 9.96, 18.663], [-15.352, 12.056, 20.136], [-15.353, 14.165, 21.548], [-13.529, 13.098, 18.709], [-8.076, 5.758, 20.069], [-8.081, 7.856, 21.494], [-6.258, 6.814, 18.621], [-9.9, 8.901, 20.072], [-9.881, 10.986, 21.523], [-8.085, 9.957, 18.622], [-11.713, 12.046, 20.134], [-11.699, 14.155, 21.547], [-9.91, 13.085, 18.662], [-13.524, 15.2, 20.128], [-13.521, 17.318, 21.518], [-11.708, 16.225, 18.653], [-0.018, -0.007, 15.291], [-1.784, 6.282, 15.288], [-2.715, 2.626, 15.297], [-3.625, -1.032, 15.309], [-4.532, -4.712, 15.346], [-4.528, 8.894, 15.304], [-5.434, 5.239, 15.315], [-6.348, 1.606, 15.292], [-7.24, -2.069, 15.306], [-8.174, -5.765, 15.312], [-9.102, 4.208, 15.313], [-9.987, 0.531, 15.272], [-2.125, 0.527, 13.924], [-3.919, 6.807, 13.942], [-4.83, 3.16, 13.928], [-5.741, -0.504, 13.938], [-6.646, -4.192, 13.968], [-3.027, -3.148, 13.965], [-7.564, 5.778, 13.972], [-8.475, 2.118, 13.935], [-9.364, -1.573, 13.932], [-1.194, 4.187, 13.926], [-7.577, -7.866, 13.943], [-3.035, 10.481, 13.931], [-1.523, -1.578, 12.606], [-3.312, 4.723, 12.592], [-4.237, 1.064, 12.589], [-5.141, -2.614, 12.627], [-6.049, -6.288, 12.632], [-6.049, 7.344, 12.63], [-6.958, 3.693, 12.612], [-7.863, 0.018, 12.604], [-8.757, -3.672, 12.609], [-0.603, 2.093, 12.59], [-10.602, 2.626, 12.605], [-2.411, 8.386, 12.604], [0.0, 0.0, 9.708], [-1.817, 6.293, 9.708], [-2.725, 2.622, 9.708], [-3.633, -1.049, 9.708], [-4.542, -4.72, 9.708], [-4.542, 8.915, 9.708], [-5.45, 5.244, 9.708], [-6.358, 1.573, 9.708], [-7.266, -2.098, 9.708], [-8.175, -5.768, 9.708], [-9.083, 4.195, 9.708], [-9.991, 0.524, 9.708], [-2.119, 0.524, 8.376], [-3.936, 6.817, 8.376], [-4.844, 3.146, 8.376], [-5.753, -0.524, 8.376], [-6.661, -4.195, 8.376], [-3.028, -3.146, 8.376], [-7.569, 5.768, 8.376], [-8.478, 2.098, 8.376], [-9.386, -1.573, 8.376], [-1.211, 4.195, 8.376], [-7.569, -7.866, 8.376], [-3.028, 10.488, 8.376], [-1.514, -1.573, 7.0], [-3.33, 4.72, 7.0], [-4.239, 1.049, 7.0], [-5.147, -2.622, 7.0], [-6.055, -6.293, 7.0], [-6.055, 7.342, 7.0], [-6.964, 3.671, 7.0], [-7.872, 0.0, 7.0], [-8.78, -3.671, 7.0], [-0.606, 2.098, 7.0], [-10.597, 2.622, 7.0], [-2.422, 8.391, 7.0]]}, "structure_after_dft": {"cell_A": [[-3.633, 12.586, 0.0], [-9.083, -9.439, 0.0], [0.0, 0.0, 28.553]], "symbols": ["Hf", "S", "S", "Hf", "S", "S", "Hf", "S", "S", "Hf", "S", "S", "Hf", "S", "S", "Hf", "S", "S", "Hf", "S", "S", "Hf", "S", "S", "Hf", "S", "S", "Hf", "S", "S", "Hf", "S", "S", "Hf", "S", "S", "Hf", "S", "S", "Te", "Te", "Te", "Te", "Te", "Te", "Te", "Te", "Te", "Te", "Te", "Te", "Ni", "Ni", "Ni", "Ni", "Ni", "Ni", "Ni", "Ni", "Ni", "Ni", "Ni", "Ni", "Te", "Te", "Te", "Te", "Te", "Te", "Te", "Te", "Te", "Te", "Te", "Te", "Te", "Te", "Te", "Te", "Te", "Te", "Te", "Te", "Te", "Te", "Te", "Te", "Ni", "Ni", "Ni", "Ni", "Ni", "Ni", "Ni", "Ni", "Ni", "Ni", "Ni", "Ni", "Te", "Te", "Te", "Te", "Te", "Te", "Te", "Te", "Te", "Te", "Te", "Te"], "positions_A": [[-15.349, -0.531, 20.068], [-15.35, 1.564, 21.507], [-13.515, 0.522, 18.648], [-17.163, 2.611, 20.07], [-17.153, 4.707, 21.504], [-15.34, 3.656, 18.619], [-18.976, 5.758, 20.084], [-18.981, 7.861, 21.506], [-17.172, 6.807, 18.619], [-13.53, 2.618, 20.084], [-13.532, 4.722, 21.503], [-11.695, 3.656, 18.644], [-15.347, 5.759, 20.057], [-15.358, 7.848, 21.507], [-13.531, 6.819, 18.621], [-17.165, 8.907, 20.072], [-17.184, 10.999, 21.521], [-15.351, 9.974, 18.653], [-11.712, 5.76, 20.068], [-11.71, 7.851, 21.509], [-9.896, 6.807, 18.613], [-13.534, 8.903, 20.092], [-13.534, 10.991, 21.545], [-11.728, 9.962, 18.651], [-15.35, 12.055, 20.122], [-15.354, 14.164, 21.54], [-13.528, 13.099, 18.687], [-8.077, 5.76, 20.063], [-8.08, 7.855, 21.5], [-6.262, 6.813, 18.615], [-9.898, 8.902, 20.067], [-9.881, 10.988, 21.52], [-8.084, 9.952, 18.616], [-11.713, 12.048, 20.121], [-11.699, 14.154, 21.54], [-9.911, 13.086, 18.648], [-13.526, 15.201, 20.115], [-13.524, 17.316, 21.515], [-11.712, 16.232, 18.642], [-0.024, -0.01, 15.226], [-1.793, 6.277, 15.222], [-2.72, 2.62, 15.233], [-3.629, -1.031, 15.243], [-4.538, -4.717, 15.271], [-4.53, 8.895, 15.235], [-5.435, 5.232, 15.248], [-6.354, 1.597, 15.224], [-7.252, -2.075, 15.232], [-8.185, -5.773, 15.246], [-9.106, 4.195, 15.242], [-9.994, 0.524, 15.204], [-2.126, 0.526, 13.868], [-3.926, 6.805, 13.885], [-4.836, 3.153, 13.872], [-5.745, -0.51, 13.88], [-6.655, -4.195, 13.911], [-3.029, -3.148, 13.91], [-7.568, 5.771, 13.917], [-8.479, 2.108, 13.875], [-9.375, -1.576, 13.87], [-1.204, 4.186, 13.87], [-7.582, -7.869, 13.886], [-3.036, 10.482, 13.871], [-1.526, -1.58, 12.579], [-3.321, 4.717, 12.565], [-4.238, 1.057, 12.561], [-5.144, -2.622, 12.604], [-6.053, -6.292, 12.61], [-6.057, 7.34, 12.609], [-6.962, 3.686, 12.587], [-7.865, 0.008, 12.572], [-8.765, -3.679, 12.581], [-0.607, 2.092, 12.563], [-10.604, 2.625, 12.575], [-2.42, 8.382, 12.573], [0.0, 0.0, 9.746], [-1.817, 6.293, 9.746], [-2.725, 2.622, 9.746], [-3.633, -1.049, 9.746], [-4.542, -4.72, 9.746], [-4.542, 8.915, 9.746], [-5.45, 5.244, 9.746], [-6.358, 1.573, 9.746], [-7.266, -2.098, 9.746], [-8.175, -5.768, 9.746], [-9.083, 4.195, 9.746], [-9.991, 0.524, 9.746], [-2.119, 0.524, 8.437], [-3.936, 6.817, 8.437], [-4.844, 3.146, 8.437], [-5.753, -0.524, 8.437], [-6.661, -4.195, 8.437], [-3.028, -3.146, 8.437], [-7.569, 5.768, 8.437], [-8.478, 2.098, 8.437], [-9.386, -1.573, 8.437], [-1.211, 4.195, 8.437], [-7.569, -7.866, 8.437], [-3.028, 10.488, 8.437], [-1.514, -1.573, 7.081], [-3.33, 4.72, 7.081], [-4.239, 1.049, 7.081], [-5.147, -2.622, 7.081], [-6.055, -6.293, 7.081], [-6.055, 7.342, 7.081], [-6.964, 3.671, 7.081], [-7.872, 0.0, 7.081], [-8.78, -3.671, 7.081], [-0.606, 2.098, 7.081], [-10.597, 2.622, 7.081], [-2.422, 8.391, 7.081]]}}, {"contact_thickness": "2 layers", "contact_strains": [0.0282, 0.0282], "area_A2": 217.21, "weight": 0.388, "values": {"electron_barrier_eV": 0.291, "hole_barrier_eV": 1.762, "work_function_of_slab_underside_eV": 4.652, "vacuum_level_change_on_adding_sheet_eV": 0.51, "rigid_work_of_separation_J_per_m2": 0.276, "spacing_between_outer_planes_A": 3.339}, "largest_force_eV_per_A": 0.022, "structure_from_learned_potential": {"cell_A": [[-1.817, -15.732, 0.0], [12.716, -9.439, 0.0], [0.0, 0.0, 27.947]], "symbols": ["Hf", "S", "S", "Hf", "S", "S", "Hf", "S", "S", "Hf", "S", "S", "Hf", "S", "S", "Hf", "S", "S", "Hf", "S", "S", "Hf", "S", "S", "Hf", "S", "S", "Hf", "S", "S", "Hf", "S", "S", "Hf", "S", "S", "Hf", "S", "S", "Hf", "S", "S", "Hf", "S", "S", "Hf", "S", "S", "Hf", "S", "S", "Hf", "S", "S", "Hf", "S", "S", "Te", "Te", "Te", "Te", "Te", "Te", "Te", "Te", "Te", "Te", "Te", "Te", "Te", "Te", "Te", "Te", "Ni", "Ni", "Ni", "Ni", "Ni", "Ni", "Ni", "Ni", "Ni", "Ni", "Ni", "Ni", "Ni", "Ni", "Ni", "Ni", "Te", "Te", "Te", "Te", "Te", "Te", "Te", "Te", "Te", "Te", "Te", "Te", "Te", "Te", "Te", "Te", "Te", "Te", "Te", "Te", "Te", "Te", "Te", "Te", "Te", "Te", "Te", "Te", "Te", "Te", "Te", "Te", "Ni", "Ni", "Ni", "Ni", "Ni", "Ni", "Ni", "Ni", "Ni", "Ni", "Ni", "Ni", "Ni", "Ni", "Ni", "Ni", "Te", "Te", "Te", "Te", "Te", "Te", "Te", "Te", "Te", "Te", "Te", "Te", "Te", "Te", "Te", "Te"], "positions_A": [[2.503, -32.68, 19.51], [2.502, -30.584, 20.936], [4.332, -31.634, 18.07], [0.682, -29.54, 19.509], [0.679, -27.443, 20.944], [2.494, -28.487, 18.075], [-1.134, -26.39, 19.516], [-1.133, -24.289, 20.94], [0.692, -25.336, 18.092], [7.955, -35.836, 19.52], [7.962, -33.734, 20.943], [9.766, -34.789, 18.06], [6.139, -32.682, 19.528], [6.138, -30.579, 20.944], [7.954, -31.64, 18.066], [4.321, -29.537, 19.509], [4.326, -27.446, 20.944], [6.136, -28.49, 18.049], [2.503, -26.395, 19.531], [2.509, -24.286, 20.945], [4.318, -25.356, 18.078], [0.689, -23.24, 19.519], [0.691, -21.143, 20.94], [2.509, -22.201, 18.053], [-1.134, -20.102, 19.517], [-1.128, -18.003, 20.946], [0.674, -19.057, 18.064], [9.772, -32.687, 19.504], [9.766, -30.589, 20.937], [11.589, -31.634, 18.059], [7.95, -29.538, 19.51], [7.947, -27.44, 20.945], [9.762, -28.479, 18.081], [6.139, -26.394, 19.51], [6.14, -24.292, 20.934], [7.96, -25.341, 18.064], [4.322, -23.246, 19.509], [4.311, -21.147, 20.939], [6.131, -22.189, 18.06], [2.502, -20.099, 19.497], [2.507, -18.006, 20.937], [4.321, -19.04, 18.063], [0.691, -16.956, 19.521], [0.689, -14.852, 20.94], [2.502, -15.907, 18.059], [-1.128, -13.805, 19.509], [-1.129, -11.711, 20.944], [0.685, -12.749, 18.056], [9.766, -26.388, 19.529], [9.769, -24.284, 20.94], [11.594, -25.35, 18.086], [7.952, -23.243, 19.503], [7.952, -21.153, 20.942], [9.771, -22.197, 18.056], [6.13, -20.1, 19.526], [6.131, -17.995, 20.946], [7.948, -19.053, 18.099], [8.191, -18.865, 14.772], [4.98, -16.511, 14.791], [1.836, -14.161, 14.8], [-1.35, -11.784, 14.814], [8.624, -14.94, 14.807], [5.466, -12.572, 14.795], [2.271, -10.233, 14.78], [-0.899, -7.845, 14.797], [9.094, -11.002, 14.804], [5.916, -8.627, 14.789], [2.708, -6.28, 14.806], [-0.433, -3.947, 14.787], [9.541, -7.081, 14.798], [6.372, -4.734, 14.808], [3.206, -2.328, 14.798], [-0.018, 0.015, 14.784], [9.546, -17.027, 13.532], [6.36, -14.679, 13.54], [3.19, -12.325, 13.534], [-0.002, -9.956, 13.537], [9.996, -13.106, 13.553], [6.821, -10.738, 13.542], [3.633, -8.38, 13.549], [0.46, -6.03, 13.516], [10.44, -9.172, 13.524], [7.277, -6.809, 13.524], [4.092, -4.452, 13.56], [0.918, -2.09, 13.551], [9.094, -20.976, 13.544], [5.903, -18.615, 13.547], [2.73, -16.245, 13.514], [-0.447, -13.886, 13.553], [7.269, -16.775, 12.301], [4.098, -14.413, 12.282], [0.915, -12.054, 12.309], [10.448, -19.131, 12.3], [7.727, -12.839, 12.317], [4.548, -10.476, 12.302], [1.367, -8.126, 12.29], [10.906, -15.194, 12.29], [8.176, -8.906, 12.281], [4.999, -6.544, 12.312], [1.828, -4.185, 12.305], [11.36, -11.271, 12.304], [6.824, -20.704, 12.297], [3.636, -18.351, 12.304], [0.455, -15.981, 12.298], [10.0, -23.068, 12.304], [8.175, -18.879, 9.513], [4.996, -16.519, 9.513], [1.817, -14.159, 9.513], [-1.362, -11.799, 9.513], [8.629, -14.946, 9.513], [5.45, -12.586, 9.513], [2.271, -10.226, 9.513], [-0.908, -7.866, 9.513], [9.083, -11.013, 9.513], [5.904, -8.653, 9.513], [2.725, -6.293, 9.513], [-0.454, -3.933, 9.513], [9.537, -7.08, 9.513], [6.358, -4.72, 9.513], [3.179, -2.36, 9.513], [0.0, 0.0, 9.513], [9.537, -17.043, 8.275], [6.358, -14.684, 8.275], [3.179, -12.324, 8.275], [0.0, -9.964, 8.275], [9.991, -13.11, 8.275], [6.812, -10.75, 8.275], [3.633, -8.391, 8.275], [0.454, -6.031, 8.275], [10.446, -9.177, 8.275], [7.266, -6.817, 8.275], [4.087, -4.458, 8.275], [0.908, -2.098, 8.275], [9.083, -20.976, 8.275], [5.904, -18.617, 8.275], [2.725, -16.257, 8.275], [-0.454, -13.897, 8.275], [7.266, -16.781, 7.0], [4.087, -14.421, 7.0], [0.908, -12.062, 7.0], [10.446, -19.141, 7.0], [7.721, -12.848, 7.0], [4.542, -10.488, 7.0], [1.362, -8.128, 7.0], [10.9, -15.208, 7.0], [8.175, -8.915, 7.0], [4.996, -6.555, 7.0], [1.817, -4.195, 7.0], [11.354, -11.275, 7.0], [6.812, -20.714, 7.0], [3.633, -18.354, 7.0], [0.454, -15.995, 7.0], [9.991, -23.074, 7.0]]}, "structure_after_dft": {"cell_A": [[-1.817, -15.732, 0.0], [12.716, -9.439, 0.0], [0.0, 0.0, 27.947]], "symbols": ["Hf", "S", "S", "Hf", "S", "S", "Hf", "S", "S", "Hf", "S", "S", "Hf", "S", "S", "Hf", "S", "S", "Hf", "S", "S", "Hf", "S", "S", "Hf", "S", "S", "Hf", "S", "S", "Hf", "S", "S", "Hf", "S", "S", "Hf", "S", "S", "Hf", "S", "S", "Hf", "S", "S", "Hf", "S", "S", "Hf", "S", "S", "Hf", "S", "S", "Hf", "S", "S", "Te", "Te", "Te", "Te", "Te", "Te", "Te", "Te", "Te", "Te", "Te", "Te", "Te", "Te", "Te", "Te", "Ni", "Ni", "Ni", "Ni", "Ni", "Ni", "Ni", "Ni", "Ni", "Ni", "Ni", "Ni", "Ni", "Ni", "Ni", "Ni", "Te", "Te", "Te", "Te", "Te", "Te", "Te", "Te", "Te", "Te", "Te", "Te", "Te", "Te", "Te", "Te", "Te", "Te", "Te", "Te", "Te", "Te", "Te", "Te", "Te", "Te", "Te", "Te", "Te", "Te", "Te", "Te", "Ni", "Ni", "Ni", "Ni", "Ni", "Ni", "Ni", "Ni", "Ni", "Ni", "Ni", "Ni", "Ni", "Ni", "Ni", "Ni", "Te", "Te", "Te", "Te", "Te", "Te", "Te", "Te", "Te", "Te", "Te", "Te", "Te", "Te", "Te", "Te"], "positions_A": [[2.504, -32.681, 19.521], [2.501, -30.585, 20.952], [4.334, -31.632, 18.079], [0.686, -29.539, 19.514], [0.68, -27.446, 20.958], [2.5, -28.482, 18.081], [-1.131, -26.391, 19.52], [-1.131, -24.289, 20.951], [0.695, -25.338, 18.092], [7.958, -35.832, 19.524], [7.965, -33.734, 20.957], [9.77, -34.789, 18.066], [6.14, -32.681, 19.539], [6.138, -30.58, 20.964], [7.951, -31.637, 18.074], [4.321, -29.537, 19.521], [4.328, -27.444, 20.962], [6.137, -28.492, 18.066], [2.505, -26.392, 19.543], [2.508, -24.284, 20.959], [4.316, -25.354, 18.083], [0.687, -23.24, 19.522], [0.692, -21.147, 20.956], [2.51, -22.196, 18.064], [-1.129, -20.101, 19.529], [-1.126, -18.003, 20.962], [0.682, -19.054, 18.077], [9.772, -32.684, 19.513], [9.77, -30.592, 20.955], [11.59, -31.629, 18.065], [7.952, -29.538, 19.523], [7.947, -27.439, 20.962], [9.764, -28.48, 18.09], [6.139, -26.392, 19.517], [6.141, -24.292, 20.948], [7.962, -25.344, 18.071], [4.323, -23.243, 19.518], [4.316, -21.148, 20.958], [6.131, -22.186, 18.068], [2.507, -20.099, 19.511], [2.508, -18.003, 20.956], [4.325, -19.044, 18.074], [0.692, -16.952, 19.53], [0.69, -14.85, 20.953], [2.504, -15.909, 18.066], [-1.128, -13.803, 19.513], [-1.127, -11.71, 20.957], [0.685, -12.75, 18.061], [9.768, -26.389, 19.54], [9.77, -24.282, 20.954], [11.592, -25.348, 18.09], [7.954, -23.244, 19.511], [7.956, -21.155, 20.956], [9.773, -22.193, 18.062], [6.136, -20.1, 19.536], [6.132, -17.996, 20.962], [7.95, -19.047, 18.101], [8.187, -18.865, 14.723], [4.982, -16.509, 14.736], [1.836, -14.159, 14.741], [-1.352, -11.785, 14.755], [8.628, -14.936, 14.746], [5.465, -12.572, 14.732], [2.276, -10.227, 14.722], [-0.898, -7.844, 14.743], [9.089, -10.998, 14.739], [5.914, -8.629, 14.726], [2.712, -6.283, 14.743], [-0.434, -3.94, 14.727], [9.541, -7.08, 14.741], [6.368, -4.728, 14.748], [3.198, -2.329, 14.734], [-0.011, 0.013, 14.724], [9.548, -17.028, 13.474], [6.361, -14.676, 13.477], [3.19, -12.322, 13.469], [0.003, -9.951, 13.478], [9.999, -13.103, 13.483], [6.822, -10.734, 13.468], [3.635, -8.378, 13.475], [0.46, -6.026, 13.457], [10.444, -9.167, 13.462], [7.278, -6.808, 13.464], [4.092, -4.448, 13.488], [0.918, -2.086, 13.473], [9.093, -20.972, 13.481], [5.905, -18.61, 13.482], [2.733, -16.242, 13.454], [-0.445, -13.885, 13.485], [7.273, -16.772, 12.239], [4.098, -14.414, 12.21], [0.914, -12.05, 12.245], [10.451, -19.131, 12.238], [7.728, -12.84, 12.25], [4.549, -10.478, 12.231], [1.365, -8.121, 12.218], [10.907, -15.196, 12.221], [8.181, -8.902, 12.207], [5.004, -6.542, 12.244], [1.826, -4.189, 12.234], [11.357, -11.266, 12.233], [6.822, -20.705, 12.232], [3.636, -18.346, 12.235], [0.462, -15.978, 12.226], [10.001, -23.066, 12.238], [8.175, -18.879, 9.575], [4.996, -16.519, 9.575], [1.817, -14.159, 9.575], [-1.362, -11.799, 9.575], [8.629, -14.946, 9.575], [5.45, -12.586, 9.575], [2.271, -10.226, 9.575], [-0.908, -7.866, 9.575], [9.083, -11.013, 9.575], [5.904, -8.653, 9.575], [2.725, -6.293, 9.575], [-0.454, -3.933, 9.575], [9.537, -7.08, 9.575], [6.358, -4.72, 9.575], [3.179, -2.36, 9.575], [0.0, 0.0, 9.575], [9.537, -17.043, 8.329], [6.358, -14.684, 8.329], [3.179, -12.324, 8.329], [0.0, -9.964, 8.329], [9.991, -13.11, 8.329], [6.812, -10.75, 8.329], [3.633, -8.391, 8.329], [0.454, -6.031, 8.329], [10.446, -9.177, 8.329], [7.266, -6.817, 8.329], [4.087, -4.458, 8.329], [0.908, -2.098, 8.329], [9.083, -20.976, 8.329], [5.904, -18.617, 8.329], [2.725, -16.257, 8.329], [-0.454, -13.897, 8.329], [7.266, -16.781, 7.056], [4.087, -14.421, 7.056], [0.908, -12.062, 7.056], [10.446, -19.141, 7.056], [7.721, -12.848, 7.056], [4.542, -10.488, 7.056], [1.362, -8.128, 7.056], [10.9, -15.208, 7.056], [8.175, -8.915, 7.056], [4.996, -6.555, 7.056], [1.817, -4.195, 7.056], [11.354, -11.275, 7.056], [6.812, -20.714, 7.056], [3.633, -18.354, 7.056], [0.454, -15.995, 7.056], [9.991, -23.074, 7.056]]}}], "run_times": ["starting structure from the learned potential PET-MAD, 2 runs (111 to 153 atoms): 34 to 35 s each on 16 vCPUs (AMD EPYC).", "r²SCAN+rVV10 relaxation in our DFT code, 2 runs (111 to 153 atoms): 671 to 1,639 s each on 60 vCPUs (AMD EPYC, Intel Xeon).", "r²SCAN+rVV10 single point in our DFT code, 2 runs (111 to 153 atoms): 268 to 294 s each on 60 vCPUs (AMD EPYC, Intel Xeon).", "r²SCAN+rVV10 single points on the whole and its two parts in our DFT code, 2 runs (111 to 153 atoms): 165 to 336 s each on 60 vCPUs (AMD EPYC)."]}